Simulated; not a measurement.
{"formula": "Cr3Fe3SiAs2", "space_group": "P-62m", "property": "band gap", "method": {"name": "HSE06, without phonons or spin–orbit coupling", "program": "dft", "known_error": "In our tests HSE06 closed several narrow gaps, of up to 0.3 eV, and an optical one of 0.75 eV. A zero can also be false where the real crystal has a lower symmetry."}, "notes": ["The run keeps the crystal's symmetry, so it could miss a gap that needs orbitals or charges to order.", "The remaining notes are on the crystal's structure and ground state.", "r²SCAN puts the magnetic metals Cr, Fe and Co too low in energy beside many of their compounds, so one that has been made can seem unstable, most of all where that element is among its competing phases.", "r²SCAN can give a metal moments that are too large, or that the real one lacks, and can choose the wrong order.", "r²SCAN's large moments on Cr made several metals' volumes over 5% too large in our tests."], "caution": "The crystal's structure or ground state is in some doubt; see the notes after the results.", "values": {"band_gap_eV": 0.0}, "structure": {"cell": {"a": 6.233, "c": 3.543}, "sites": [["Cr", "3f", 0.3958, 0, 0], ["Fe", "3g", 0.7557, 0, 0.5], ["Si", "1a", 0, 0, 0], ["As", "2d", "1/3", "2/3", 0.5]], "relaxed_in": "r²SCAN", "starting_structure": "a calculated one from the Materials Project"}, "ground_state": {"method": "r²SCAN", "program": "dft", "energy_above_hull_meV_per_atom": 103, "band_gap_eV": 0.0, "magnetic_order": "antiferromagnetic"}, "notes_on_the_results": {"notes": ["The remaining notes are on the crystal's structure and ground state.", "A non-collinear magnetic order, of which none was calculated, is likely to be lower.", "In its magnetic order, a distortion strains the crystal by up to 0.4% and shifts atoms by up to 0.07 Å, which is averaged out in the structure that is given."]}, "run_times": {"this_property": ["HSE06 single point with band energies (18 atoms, 72 k-points, bands at 12 k-points, spin-polarised): 2.6 min on 16 vCPUs (AMD EPYC).", "HSE06 single point (18 atoms, 72 k-points, spin-polarised): 81 s on 16 vCPUs (AMD EPYC).", "Together these used 64 vCPU-minutes."]}}